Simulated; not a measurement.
{"formula": "Nb2FePdSn2", "space_group": "I-42d", "property": "Mössbauer parameters", "of": {"nucleus": "57Fe"}, "method": {"name": "r²SCAN", "program": "dft", "known_error": "In our tests its isomer shifts missed 37 measured ones by 0.07 mm/s on average, and its splittings were typically a quarter off, but far more in FeSi, FeP and FeSe and where d orbitals are nearly degenerate."}, "notes": ["The parameters are for atoms at rest. Velocities are for the γ ray of 14.41 keV. The splitting has the sign of eQVzz, for the excited level's tabulated quadrupole moment Q of +160 mb (Stone, IAEA, INDC(NDS)-0833, 2021).", "The isomer shift is against α-iron, at room temperature, from the density at the nucleus by a straight line that is fitted to the measured shifts of 37 sites.", "Spin–orbit coupling is left out, which can move the gradients at and beside Sn. In our tests it moved some heavy elements' by next to nothing, and Bi's in Bi₂Se₃ by over half.", "The remaining notes are on the crystal's structure and ground state.", "r²SCAN puts the magnetic metals Cr, Fe and Co too low in energy beside many of their compounds, so one that has been made can seem unstable, most of all where that element is among its competing phases.", "In an intermetallic compound, boride, carbide or silicide of a transition metal, the gap in r²SCAN can be too wide as well as too narrow."], "structure": {"cell": {"a": 6.101, "c": 12.091}, "sites": [["Nb", "8d", 0.2289, 0.25, 0.125], ["Fe", "4a", 0, 0, 0], ["Pd", "4b", 0, 0, 0.5], ["Sn", "8d", 0.7554, 0.25, 0.125]], "relaxed_in": "r²SCAN", "starting_structure": "a calculated one from the Open Quantum Materials Database"}, "values": {"sites": {"Fe": {"isomer_shift_mm_per_s": -0.09, "quadrupole_splitting_mm_per_s": 0.14, "Vzz_1e21_V_per_m2": 0.85, "asymmetry": 0, "Vzz_axis": "along c"}}}, "ground_state": {"method": "r²SCAN", "program": "dft", "energy_above_hull_meV_per_atom": 48, "magnetic_order": "none"}, "notes_on_the_results": {"notes": ["By Löwdin's projections, Fe's d orbitals hold 7.02 electrons, and dxy + dx²−y² − (dxz + dyz)/2 − dz² is +0.04, with z along the axis of Vzz. These counts move charge from anions to cations, so they compare only between sites with like neighbours, and to about 0.03 electron. A positive imbalance makes Vzz more positive, but uneven p orbitals, which aren't counted, often outweigh it."]}, "run_times": {"this_property": ["r²SCAN single point with electric field gradients (12 atoms, 200 k-points): 28 s on 4 vCPUs (AMD EPYC).", "r²SCAN single point (12 atoms, 200 k-points): 33 s on 4 vCPUs (AMD EPYC).", "Together these used 4.1 vCPU-minutes."]}}